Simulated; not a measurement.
{"formula": "CuAgAl", "space_group": "C2/m", "property": "electric field gradients and quadrupole couplings", "method": {"name": "r²SCAN", "program": "dft", "known_error": "In our tests on 74 crystals, 83 quadrupole couplings of various elements lay typically 10% from the measured ones, and within 25% four times in five, though small ones can be far off."}, "notes": ["The gradients are for atoms at rest. Vzz is the tensor's principal value of largest size. A coupling is the size of eQVzz/h, for the isotope's tabulated quadrupole moment Q (Stone, IAEA, INDC(NDS)-0833, 2021)."], "caution": "Some of these results are doubtful; see the notes after them.", "values": {"sites": {"Cu": {"Vzz_1e21_V_per_m2": -2.64, "asymmetry": 0.53, "Vzz_axis": "along c (towards a neighbouring Cu)", "isotope": "63Cu", "quadrupole_coupling_size_MHz": 14.1, "highest_NQR_line_MHz": 7.35}, "Ag": {"Vzz_1e21_V_per_m2": -1.58, "asymmetry": 0.9}, "Al": {"Vzz_1e21_V_per_m2": -0.57, "asymmetry": 0.72, "isotope": "27Al", "quadrupole_coupling_size_MHz": 2.01, "highest_NQR_line_MHz": 0.558}}}, "structure": {"cell": {"a": 10.002, "b": 3.065, "c": 5.972, "beta": 108.42}, "sites": [["Cu", "4i", 0.0087, 0, 0.2862], ["Ag", "4i", 0.3475, 0, 0.9227], ["Al", "4i", 0.34, 0, 0.4043]], "relaxed_in": "r²SCAN", "starting_structure": "a calculated one from the Alexandria database"}, "ground_state": {"method": "r²SCAN", "program": "dft", "energy_above_hull_meV_per_atom": 84, "magnetic_order": "none"}, "notes_on_the_results": {"notes": ["By Löwdin's projections, Cu's d orbitals hold 9.76 electrons, and dxy + dx²−y² − (dxz + dyz)/2 − dz² is −0.02, with z along the axis of Vzz. These counts move charge from anions to cations, so they compare only between sites with like neighbours, and to about 0.03 electron. A positive imbalance makes Vzz more positive, but uneven p orbitals, which aren't counted, often outweigh it.", "At Ag and Al, a coarser mesh of k-points may change the gradient by up to a quarter, or by 0.04 × 10²¹ V/m² where it is small.", "Where the asymmetry is near 1, Vzz's sign and axis say little."]}, "run_times": {"this_property": ["r²SCAN single point with electric field gradients, 2 runs (6 atoms): 14 s (5,082 k-points) and 26 s (2,304 k-points) on 16 vCPUs.", "r²SCAN single point (6 atoms, 1,125 k-points): 49 s on 4 vCPUs (Intel Xeon).", "Together these used 14 vCPU-minutes."]}}